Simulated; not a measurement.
{"formula": "BaLa2In2Se7", "space_group": "Pbam", "property": "the gap and the moments in a hybrid functional", "method": {"name": "a hybrid functional, starting from the crystal as relaxed in r²SCAN+rVV10", "program": "dft", "settings": {"hybrid": "r2SCAN0"}, "run_in": "r²SCAN0", "as_run": ["The DFT code calculated the crystal as relaxed in r²SCAN+rVV10, with no atom moved, in r²SCAN0, which has 25% exact exchange at every range, with the rest of exchange and correlation from r²SCAN."], "in_general": "Bands and any moments are made self-consistent in the hybrid from the ground state's magnetic order, with atoms held and without spin–orbit coupling. The less a crystal screens, the more exact exchange it needs. In our tests against 125 nonmagnetic solids' measured gaps, HSE06 was mostly nearer where PBE0 gave under 5 eV, which averaged 0.5 too wide. PBE0 was nearer above. Beyond 6.5 eV both fell short. The DFT code gives the levels and the moments, and our own scripts find the band edges among them."}, "notes": ["The DFT code calculated the crystal as relaxed in r²SCAN+rVV10, with no atom moved, in r²SCAN0, which has 25% exact exchange at every range, with the rest of exchange and correlation from r²SCAN."], "structure": {"cell": {"a": 12.138, "b": 12.955, "c": 4.207}, "sites": [["Ba", "2a", 0, 0, 0], ["La", "4g", 0.1184, 0.3566, 0], ["In", "4h", 0.2132, 0.6207, 0.5], ["Se", "2d", 0, 0.5, 0.5], ["Se", "4g", 0.1409, 0.717, 0], ["Se", "4h", 0.08, 0.1939, 0.5], ["Se", "4h", 0.2109, 0.9344, 0.5]], "relaxed_in": "r²SCAN+rVV10", "starting_structure": "a calculated one from the Open Quantum Materials Database"}, "values": {"band_gap_by_r²SCAN0_in_eV": 2.44}, "notes_on_the_results": {"notes": ["Band gap (r²SCAN0): 2.44 eV, direct, at Γ. r²SCAN+rVV10's own gap is 1.17 eV, and direct."]}, "run_times": {"this_calculation": ["r²SCAN0 single point with band energies (24 atoms, 24 k-points, bands at 3 k-points): 63 s on 32 vCPUs (AMD EPYC)."]}}